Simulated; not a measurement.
{"formula": "RuCuSb6", "space_group": "C2/m", "property": "Mössbauer parameters", "of": {"nucleus": "99Ru"}, "method": {"name": "r²SCAN+rVV10", "program": "dft", "known_error": "In our tests its isomer shifts missed 11 measured ones by 0.06 mm/s on average, of a range of 1.9."}, "notes": ["The parameters are for atoms at rest. Velocities are for the γ ray of 89.4 keV. The coupling is eQVzz, for the excited level's tabulated quadrupole moment Q of +231 mb (Stone, IAEA, INDC(NDS)-0833, 2021).", "The isomer shift is against Ru metal, from the density at the nucleus by a straight line that is fitted to the measured shifts of 11 sites. Four of those are complex ions, which we calculated in salts of our own choice. We haven't compared this nucleus's calculated couplings with measured ones.", "Spin–orbit coupling is left out, which can move the gradients at and beside Sb. In our tests it moved some heavy elements' by next to nothing, and Bi's in Bi₂Se₃ by over half.", "Where the asymmetry is near 1, the signs and Vzz's axis say little."], "values": {"sites": {"Ru": {"isomer_shift_mm_per_s": -0.45, "quadrupole_coupling_mm_per_s": 0.2, "Vzz_1e21_V_per_m2": 2.61, "asymmetry": 0.85, "Vzz_axis": "towards a neighbouring Sb"}}}, "structure": {"cell": {"a": 13.131, "b": 9.304, "c": 9.285, "beta": 134.74}, "sites": [["Ru", "4e", 0.25, 0.25, 0], ["Cu", "4f", 0.25, 0.25, 0.5], ["Sb", "4i", 0.1537, 0, 0.3103], ["Sb", "4i", 0.1647, 0, 0.0116], ["Sb", "8j", 0.0028, 0.3447, 0.8437], ["Sb", "8j", 0.1549, 0.1596, 0.6576]], "relaxed_in": "r²SCAN+rVV10", "starting_structure": "a calculated one from the Alexandria database"}, "ground_state": {"method": "r²SCAN+rVV10", "program": "dft", "energy_above_hull_meV_per_atom": 44, "magnetic_order": "none"}, "notes_on_the_results": {"notes": ["By Löwdin's projections, Ru's d orbitals hold 7.64 electrons, and dxy + dx²−y² − (dxz + dyz)/2 − dz² is +0.05, with z along the axis of Vzz. These counts move charge from anions to cations, so they compare only between sites with like neighbours, and to about 0.03 electron. A positive imbalance makes Vzz more positive, but uneven p orbitals, which aren't counted, often outweigh it."]}, "run_times": {"this_property": ["r²SCAN+rVV10 single point with electric field gradients, 2 runs (16 atoms): 25 s (6×6×6 k-mesh) and 40 s (500 k-points) on 16 vCPUs (Intel Xeon).", "r²SCAN+rVV10 single point (16 atoms, 6×6×6 k-mesh): 62 s on 16 vCPUs (Intel Xeon).", "Together these used 34 vCPU-minutes."]}}